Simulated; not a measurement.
{"formula": "Ba3Bi2O7", "space_group": "I4/mmm", "property": "phonon spectrum", "method": {"name": "harmonic phonons by finite displacements in r²SCAN", "program": "Our DFT code for the forces and phonopy 4.13 for the interpolation, with our own scripts for the force constants and sums", "known_error": "In our tests of r²SCAN, 11 of 136 crystals with a measured structure had an imaginary mode, and in 7 crystals whose lowest mode was at 20i to 73i cm⁻¹, VASP's lay within 9 cm⁻¹ of it."}, "notes": ["The force constants are from frozen waves at 10 distinct wavevectors, on a superlattice that is at least 12 Å across.", "The electrons are smeared by 0.15 eV, which weakens any anomaly that comes from the Fermi surface.", "The zone's boundary is listed only where a wave doubles the cell.", "In a metal an imaginary mode can depend on the functional: in our test on a compound without moments, one of about 70i cm⁻¹ in r²SCAN was a real 75 in PBEsol.", "The k-points can move a metal's low modes far: in our tests a denser mesh raised one by half in one metal, and made a large imaginary one real in another.", "The dispersion's lines are in the reciprocal axes of the conventional cell, and run from Γ up to the wave that doubles the primitive cell.", "A negative frequency is an imaginary one.", "Wavevectors q are in the reciprocal axes of the conventional cell.", "The vibrations are calculated without spin–orbit coupling, which can shift them with such heavy atoms."], "caution": "Some of these results are doubtful; see the notes after them.", "values": {"has_imaginary_modes": true, "most_imaginary_frequency_cm-1": -398, "most_imaginary_at": "q = (1/2, 1/2, 0)", "highest_frequency_cm-1": 536, "optical_frequencies_at_gamma_cm-1": [44, 44, 50, 50, 70, 70, 80, 80, 94, 120, 128, 136, 141, 141, 173, 173, 175, 175, 192, 197, 198, 198, 198, 198, 227, 322, 379, 399, 429, 429, 434, 434, 487], "frequencies_at_zone_boundary_cm-1": {"q = (1/2, 1/2, 0)": [-398, -94, -70, -49, -43, 24, 30, 36, 40, 67, 80, 90, 94, 98, 106, 121, 130, 140, 150, 156, 200, 204, 220, 224, 238, 250, 262, 280, 283, 291, 322, 387, 431, 490, 533, 536], "q = (1/2, 0, 1/2)": [-45, 48, 60, 65, 66, 68, 71, 76, 83, 88, 89, 93, 122, 126, 140, 156, 157, 171, 172, 181, 194, 202, 209, 215, 238, 245, 277, 278, 309, 330, 389, 413, 417, 424, 490, 511], "q = (0, 0, 1)": [30, 30, 35, 35, 48, 48, 69, 72, 72, 78, 79, 79, 100, 136, 136, 143, 143, 167, 167, 178, 178, 191, 197, 197, 199, 199, 199, 254, 295, 374, 390, 429, 429, 434, 434, 497]}, "dispersion_cm-1": {"(ζ, 0, 0)": {"ζ = 0": [0, 0, 0, 44, 44, 50, 50, 70, 70, 80, 80, 94, 120, 128, 136, 141, 141, 173, 173, 175, 175, 192, 197, 198, 198, 198, 198, 227, 322, 379, 399, 429, 429, 434, 434, 487], "ζ = 1/2": [-46, 48, 62, 63, 66, 66, 68, 76, 85, 87, 89, 102, 109, 135, 140, 155, 157, 171, 172, 181, 194, 202, 209, 215, 238, 245, 275, 279, 308, 330, 390, 413, 417, 424, 490, 511], "ζ = 1": [30, 30, 35, 35, 48, 48, 69, 72, 72, 78, 79, 79, 100, 136, 136, 143, 143, 167, 167, 178, 178, 191, 197, 197, 199, 199, 199, 254, 295, 374, 390, 429, 429, 434, 434, 497]}, "(ζ, ζ, 0)": {"ζ = 0": [0, 0, 0, 44, 44, 50, 50, 70, 70, 80, 80, 94, 120, 128, 136, 141, 141, 173, 173, 175, 175, 192, 197, 198, 198, 198, 198, 227, 322, 379, 399, 429, 429, 434, 434, 487], "ζ = 1/4": [-145, 17, 47, 50, 52, 55, 66, 70, 75, 83, 90, 96, 104, 104, 108, 136, 139, 145, 146, 169, 178, 187, 200, 206, 240, 245, 257, 257, 282, 307, 376, 389, 426, 449, 458, 465], "ζ = 1/2": [-398, -94, -70, -49, -43, 24, 30, 36, 40, 67, 80, 90, 94, 98, 106, 121, 130, 140, 150, 156, 200, 204, 220, 224, 238, 250, 262, 280, 283, 291, 322, 387, 431, 490, 533, 536]}, "(0, 0, ζ)": {"ζ = 0": [0, 0, 0, 44, 44, 50, 50, 70, 70, 80, 80, 94, 120, 128, 136, 141, 141, 173, 173, 175, 175, 192, 197, 198, 198, 198, 198, 227, 322, 379, 399, 429, 429, 434, 434, 487], "ζ = 1/2": [18, 18, 38, 42, 42, 49, 49, 71, 71, 79, 79, 95, 106, 134, 136, 142, 142, 169, 169, 177, 177, 192, 197, 197, 198, 199, 199, 237, 313, 376, 394, 429, 429, 434, 434, 492], "ζ = 1": [30, 30, 35, 35, 48, 48, 69, 72, 72, 78, 79, 79, 100, 136, 136, 143, 143, 167, 167, 178, 178, 191, 197, 197, 199, 199, 199, 254, 295, 374, 390, 429, 429, 434, 434, 497]}}, "density_of_states": {"bin_width_cm-1": 40, "percent_of_modes": [2, 19, 15, 12, 11, 8, 7, 5, 2, 3, 6, 3, 3, 0], "percent_imaginary": 3.7}, "mean_frequency_cm-1": null, "zero_point_energy_meV_per_atom": null, "vibrational_entropy_J_per_K_mol_atoms": null, "isochoric_heat_capacity_J_per_K_mol_atoms": null}, "structure": {"cell": {"a": 4.376, "c": 22.163}, "sites": [["Ba", "2a", 0, 0, 0], ["Ba", "4e", 0, 0, 0.186], ["Bi", "4e", 0, 0, 0.3998], ["O", "2b", 0, 0, 0.5], ["O", "4e", 0, 0, 0.3006], ["O", "8g", 0, 0.5, 0.0987]], "relaxed_in": "r²SCAN", "starting_structure": "a calculated one from the Alexandria database"}, "ground_state": {"method": "r²SCAN", "program": "our DFT code", "energy_above_hull_meV_per_atom": 21, "magnetic_order": "none"}, "notes_on_the_results": {"notes": ["The imaginary modes weren't calculated again with more k-points, although too few can make one where the bands are steep.", "There are imaginary modes at 7 of the 10 wavevectors that were calculated. The lowest calculated mode is 398i cm⁻¹ at q = (1/2, 1/2, 0). It has 99% of its kinetic energy on O. O moves furthest. So the crystal, as calculated, would distort at 0 K.", "The sums over the modes don't count as values, since they need every mode to be real. With every imaginary mode, which is 3.7% of all, taken as a real one of the same size, the sums over the zone give a mean frequency of 193 cm⁻¹, a zero-point energy of 35.9 meV per atom, and at 298 K an entropy of 34.3 and a heat capacity of 22.7 J/(K·mol of atoms).", "It's calculated as a metal, without LO–TO splitting, so if the real crystal has a gap, the top of each band of modes may be too low.", "The remaining notes are on the crystal's structure and ground state.", "The crystal lies 21 meV per atom above another structure of this formula, one built by analogy with a form of Ba₃Sn₂O₇, in space group P2_1/m.", "By the formula's charges, its Bi has a partly filled s shell, so in the real crystal those ions may split into two valences and open a gap. In our tests BaBiO₃, SrBiO₃ and BiO₂ were metals with one Bi site, but had gaps in lower forms with two."]}, "run_times": {"this_property": ["Our DFT code, r²SCAN single point (12 atoms, 512 k-points): 46 s on 4 vCPUs (Intel Xeon).", "Our DFT code, r²SCAN single point, 75 runs: from 38 s (12 atoms, 512 k-points) to 11 min (48 atoms, 128 k-points) on 16 vCPUs, summing to 4.6 h.", "phonopy, phonon spectrum and thermal properties from given force constants (12 atoms): 3 s on 4 vCPUs (AMD EPYC).", "phonopy, phonon density of states from given force constants (12 atoms): 3 s on 4 vCPUs (AMD EPYC).", "phonopy, phonon dispersion from given force constants (12 atoms): 3 s on 4 vCPUs (AMD EPYC).", "Together these used 74 vCPU-hours."]}}